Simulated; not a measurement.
{"material": "amorphous SiO₂/largely crystalline HfO₂ with an oxide layer of Th, at 3.6×10¹⁴ cations/cm²", "family": "thinner and thicker dipole layers between amorphous silica and largely crystalline hafnia", "design": {"dopant": "Th", "codopant": null, "share": 50, "cations": 4}, "added_cations_1e14_per_cm2": {"Th": 3.63}, "method": "Learned potentials made this structure. NEP89 quenched the two films, and PET-MAD relaxed them, and then, with every mass set to 25 u, melted the middle of the stack at 5000 K, held it at 3200 K for 4.5 ps, cooled it to 1400 K in 9 ps and then to 100 K, and relaxed it. r²SCAN at 500 eV (PAW, Γ point, dipole correction) then relaxed it for up to 12 steps, towards 0.12 eV/Å. Atoms tagged 0 stayed where the potentials put them, and those tagged 2 moved as one body. The undoped stacks' and crystalline oxides' values were calculated beforehand in the DFT code, with the same PAW files. A threshold shift is the vacuum step of a blank, which is the same stack with a layer of HfO₂, less this stack's. The blank's layer has as many cations as this one. What HSE06 adds to the blank is taken from a blank with eight. No cell was tested for whether bonds still join the silica to the hafnia.", "check_against_measurements": "At this dose the method failed its check. With La, Al and Y, mean shifts from the blank were 0.165 V off, where predicting no shift gives 0.166, though the three came out in the measured order. From the stack with no layer, which wasn't the check's zero, they were 0.05 V off. The measured values were interpolated or scaled from other doses, and the other elements and quantities are unchecked at this one. No measured shift was compared for Th.", "limits": "There is no silicon channel, gate metal or fixed charge, and the layer was put at the interface by hand. The potentials have no explicit long-range electrostatics. PET-MAD's energies favour large dipoles more than r²SCAN's do, so it probably exaggerates differences between layers. The slab's free faces can set its gap. The melt's height is fixed by an assumed volume for each oxide, which the added thickness mostly repeats.", "note": "This is one small glass. Its step scatters from glass to glass by 0.6 to 1.2 V, depending on the layer, so only the mean of many is a prediction. A state's shares are as the DFT code divides it among the atoms, and another division would give other shares.", "zero_of_the_shifts": "The blank only adds HfO₂ to HfO₂, which should shift nothing, yet its vacuum step lies 0.21 ± 0.05 V from that of the stack with no layer, for an unknown cause. So the zero of these shifts is unsure by about that much, and those from the blank were mostly more negative than the measured ones.", "threshold_shift_of_all_cells_V": {"mean": -0.391, "standard_error": 0.071, "cells": 128, "mean_from_the_stack_with_no_layer": -0.178}, "r2SCAN": {"vacuum_step_hafnia_less_silica_eV": -0.14, "slab_gap_eV": 3.813, "highest_filled_state_shares": {"O": 0.95, "Si": 0.0, "Hf": 0.05, "Th": 0.0}, "lowest_empty_state_shares": {"O": 0.37, "Si": 0.01, "Hf": 0.28, "Th": 0.33}, "threshold_shift_V": -1.173, "largest_force_left_eV_per_angstrom": 0.11, "dopants": {"Th": {"effective_coordination_number": 5.14, "oxygen_bond_angstrom": 2.333, "share_of_its_oxygens_on_Si": 0.12, "share_of_its_oxygens_on_Hf": 0.75}}, "Si_O_Si_bridges": 44, "oxygens_on_one_Si": 8, "O_O_bonds": 0}, "structure_from_the_learned_potentials": {"cell_angstrom": [10.5, 10.5, 28.0], "elements": "O Si O Si O O O Si Si Si Si O O O O O O O Si O O O O O O O O Si Si O O O Si Si Si Si O O O O O Si O Si Si O O Si O O O Si Si Si O O Si O O O O O O O O O O Si Si O O Si O O O O Hf O Hf O Hf O O O O O O O Hf O O O O Hf O Hf Hf Hf Hf Hf O O O O O O O O Hf Hf O O O O O O O O Hf Hf O O Hf O Hf O O Hf O Hf O Hf O O Hf O Hf O Hf Hf O Hf O O Th Th O O O Th O O O Th O O", "tags": "111000110111011110001100110111010010110011110001111000000001000001000001122112111111121221121221221122221211112111222112122222222112112122121122111111111111", "positions_angstrom": [[0.207, 2.689, 10.955], [4.207, 5.318, 15.457], [6.793, 2.406, 10.13], [8.991, 2.382, 6.352], [5.299, 9.043, 7.251], [9.316, 6.219, 5.266], [2.29, 7.146, 13.917], [9.613, 1.515, 11.275], [4.609, 7.704, 7.834], [1.994, 7.388, 12.349], [6.865, 2.677, 11.764], [1.82, 8.991, 12.444], [9.418, 9.768, 7.613], [8.318, 6.761, 11.721], [7.102, 5.395, 9.74], [3.093, 6.866, 11.335], [4.239, 5.208, 9.645], [3.86, 3.095, 8.139], [1.38, 1.75, 6.711], [6.755, 5.609, 5.258], [4.413, 4.387, 14.17], [4.682, 7.734, 9.451], [10.026, 8.776, 5.265], [5.055, 3.831, 6.0], [5.506, 2.294, 12.528], [8.939, 0.994, 9.866], [8.08, 2.36, 7.706], [4.441, 6.549, 10.527], [1.755, 3.228, 10.885], [2.309, 3.722, 12.306], [10.437, 7.407, 7.464], [2.675, 0.835, 12.845], [5.292, 5.45, 5.932], [2.692, 6.386, 6.283], [2.659, 0.913, 9.406], [8.342, 5.941, 8.892], [5.676, 6.426, 11.615], [9.687, 5.748, 9.814], [0.071, 2.704, 6.624], [8.96, 0.892, 5.648], [1.853, 4.277, 9.656], [1.614, 0.017, 11.958], [0.498, 6.825, 11.978], [9.793, 6.963, 10.909], [9.948, 10.167, 6.115], [8.339, 5.241, 7.451], [8.464, 3.611, 5.433], [7.606, 1.503, 9.027], [8.291, 1.894, 12.197], [0.003, 0.44, 12.157], [2.913, 2.124, 10.457], [4.161, 2.634, 6.617], [5.199, 0.071, 7.766], [8.218, 5.172, 5.832], [0.951, 0.298, 6.113], [2.693, 2.35, 5.946], [10.4, 7.28, 5.833], [2.547, 5.174, 7.376], [3.906, 0.121, 8.744], [10.132, 8.337, 10.032], [8.208, 7.57, 8.733], [5.4, 6.366, 7.299], [3.919, 6.022, 5.249], [6.625, 0.3, 8.474], [1.715, 1.569, 8.274], [1.825, 10.391, 10.338], [4.995, 1.237, 6.64], [9.597, 8.398, 8.463], [3.162, 4.442, 8.704], [3.12, 7.67, 7.177], [1.366, 6.71, 5.431], [7.105, 5.677, 11.331], [10.149, 2.577, 19.091], [1.796, 9.604, 22.747], [1.797, 6.107, 22.751], [0.214, 6.161, 19.095], [4.281, 4.363, 18.662], [1.795, 2.604, 22.747], [6.622, 9.767, 17.377], [8.17, 6.162, 18.866], [4.225, 0.931, 18.549], [2.675, 2.259, 15.144], [2.795, 5.625, 18.756], [5.612, 5.856, 19.01], [5.113, 4.718, 16.734], [4.201, 4.357, 20.738], [7.033, 7.801, 16.944], [9.451, 4.362, 20.736], [2.947, 7.855, 22.323], [1.247, 9.749, 15.133], [9.676, 8.992, 16.696], [9.455, 7.854, 20.738], [5.074, 8.916, 13.579], [2.944, 0.855, 22.32], [6.722, 0.857, 20.934], [1.527, 5.944, 17.385], [0.361, 9.605, 21.218], [5.612, 6.106, 21.222], [9.133, 4.445, 15.506], [9.201, 7.827, 18.514], [9.448, 0.861, 20.735], [1.476, 4.357, 20.933], [9.488, 9.609, 22.686], [9.486, 2.609, 22.687], [1.952, 7.851, 16.8], [9.489, 6.106, 22.693], [9.913, 6.415, 16.777], [0.039, 1.008, 16.922], [1.1, 9.642, 17.183], [9.513, 4.501, 18.664], [6.726, 4.358, 20.932], [4.748, 10.432, 16.718], [3.016, 2.846, 18.091], [7.039, 9.85, 15.302], [4.198, 0.856, 20.737], [7.048, 6.106, 22.75], [4.238, 9.607, 22.695], [0.162, 9.576, 19.027], [6.799, 5.823, 17.37], [8.193, 0.857, 22.319], [0.373, 4.067, 16.998], [4.238, 6.104, 22.691], [8.198, 7.856, 22.322], [1.481, 7.856, 20.932], [2.944, 4.354, 22.322], [7.045, 2.608, 22.749], [6.728, 7.855, 20.933], [5.608, 2.608, 21.221], [7.047, 9.605, 22.748], [9.299, 0.72, 18.636], [10.162, 5.462, 14.237], [5.609, 9.605, 21.222], [8.097, 9.476, 18.879], [7.511, 5.728, 15.273], [0.358, 2.607, 21.218], [2.381, 0.518, 17.765], [8.196, 4.357, 22.321], [1.472, 0.856, 20.931], [1.66, 2.386, 16.776], [0.36, 6.107, 21.222], [5.364, 2.548, 19.058], [3.627, 2.697, 13.382], [4.203, 7.862, 20.74], [4.235, 2.606, 22.69], [6.848, 7.79, 14.369], [3.499, 9.078, 14.887], [5.456, 9.92, 19.068], [8.913, 8.683, 13.926], [7.22, 4.265, 12.076], [9.023, 0.402, 15.099], [2.673, 5.164, 15.97], [4.714, 6.9, 15.345], [9.13, 2.558, 14.92], [0.058, 7.495, 14.808], [8.068, 4.145, 17.336], [7.888, 0.902, 17.221]]}, "structure_after_r2SCAN": {"cell_angstrom": [10.5, 10.5, 28.0], "elements": "O Si O Si O O O Si Si Si Si O O O O O O O Si O O O O O O O O Si Si O O O Si Si Si Si O O O O O Si O Si Si O O Si O O O Si Si Si O O Si O O O O O O O O O O Si Si O O Si O O O O Hf O Hf O Hf O O O O O O O Hf O O O O Hf O Hf Hf Hf Hf Hf O O O O O O O O Hf Hf O O O O O O O O Hf Hf O O Hf O Hf O O Hf O Hf O Hf O O Hf O Hf O Hf Hf O Hf O O Th Th O O O Th O O O Th O O", "tags": "111000110111011110001100110111010010110011110001111000000001000001000001122112111111121221121221221122221211112111222112122222222112112122121122111111111111", "positions_angstrom": [[0.192, 2.634, 10.922], [4.095, 5.153, 15.412], [6.773, 2.39, 10.108], [8.991, 2.382, 6.352], [5.299, 9.043, 7.251], [9.316, 6.219, 5.266], [2.241, 7.038, 13.866], [9.59, 1.471, 11.246], [4.609, 7.704, 7.834], [1.972, 7.303, 12.315], [6.831, 2.608, 11.748], [1.731, 8.889, 12.36], [9.418, 9.768, 7.613], [8.318, 6.675, 11.664], [7.1, 5.353, 9.704], [3.091, 6.83, 11.3], [4.254, 5.202, 9.621], [3.86, 3.095, 8.139], [1.38, 1.75, 6.711], [6.755, 5.609, 5.258], [4.353, 4.256, 14.102], [4.691, 7.73, 9.448], [10.026, 8.776, 5.265], [5.055, 3.831, 6.0], [5.49, 2.178, 12.511], [8.929, 0.964, 9.83], [8.08, 2.36, 7.706], [4.446, 6.535, 10.515], [1.736, 3.19, 10.882], [2.262, 3.649, 12.322], [10.437, 7.407, 7.464], [2.613, 0.728, 12.779], [5.292, 5.45, 5.932], [2.692, 6.386, 6.283], [2.647, 0.89, 9.405], [8.342, 5.941, 8.892], [5.685, 6.385, 11.586], [9.703, 5.72, 9.763], [0.071, 2.704, 6.624], [8.96, 0.892, 5.648], [1.863, 4.254, 9.663], [1.552, -0.086, 11.904], [0.491, 6.704, 11.938], [9.796, 6.906, 10.885], [9.948, 10.167, 6.115], [8.339, 5.241, 7.451], [8.464, 3.611, 5.433], [7.601, 1.499, 9.019], [8.265, 1.842, 12.153], [-0.049, 0.358, 12.096], [2.905, 2.093, 10.456], [4.161, 2.634, 6.617], [5.199, 0.071, 7.766], [8.218, 5.172, 5.832], [0.951, 0.298, 6.113], [2.693, 2.35, 5.946], [10.4, 7.28, 5.833], [2.547, 5.174, 7.376], [3.906, 0.121, 8.744], [10.134, 8.301, 10.029], [8.208, 7.57, 8.733], [5.4, 6.366, 7.299], [3.919, 6.022, 5.249], [6.625, 0.3, 8.474], [1.715, 1.569, 8.274], [1.792, 10.345, 10.284], [4.995, 1.237, 6.64], [9.597, 8.398, 8.463], [3.162, 4.442, 8.704], [3.12, 7.67, 7.177], [1.366, 6.71, 5.431], [7.096, 5.606, 11.293], [10.068, 2.271, 19.038], [1.673, 9.286, 22.698], [1.674, 5.789, 22.702], [0.097, 5.853, 19.032], [4.168, 4.068, 18.616], [1.672, 2.286, 22.698], [6.535, 9.489, 17.366], [8.066, 5.86, 18.808], [4.108, 0.649, 18.504], [2.653, 2.052, 15.113], [2.692, 5.331, 18.699], [5.518, 5.527, 18.972], [4.965, 4.484, 16.677], [4.078, 4.039, 20.688], [6.942, 7.525, 16.948], [9.328, 4.044, 20.687], [2.824, 7.537, 22.274], [1.142, 9.51, 15.082], [9.556, 8.721, 16.652], [9.332, 7.536, 20.689], [4.965, 8.726, 13.541], [2.821, 0.537, 22.271], [6.599, 0.539, 20.885], [1.425, 5.677, 17.348], [0.238, 9.287, 21.169], [5.489, 5.788, 21.173], [9.039, 4.238, 15.435], [9.064, 7.531, 18.475], [9.325, 0.543, 20.686], [1.353, 4.039, 20.884], [9.364, 9.291, 22.637], [9.362, 2.291, 22.638], [1.799, 7.583, 16.754], [9.366, 5.788, 22.644], [9.814, 6.107, 16.677], [-0.072, 0.73, 16.868], [0.961, 9.356, 17.15], [9.41, 4.193, 18.605], [6.603, 4.04, 20.882], [4.685, 10.208, 16.66], [2.886, 2.553, 18.054], [6.937, 9.589, 15.287], [4.074, 0.538, 20.688], [6.925, 5.788, 22.701], [4.115, 9.289, 22.646], [0.059, 9.287, 18.986], [6.689, 5.538, 17.318], [8.07, 0.539, 22.27], [0.304, 3.781, 16.955], [4.115, 5.786, 22.642], [8.074, 7.538, 22.272], [1.358, 7.538, 20.882], [2.821, 4.036, 22.272], [6.922, 2.29, 22.699], [6.605, 7.537, 20.884], [5.485, 2.29, 21.172], [6.924, 9.287, 22.699], [9.2, 0.433, 18.6], [10.026, 5.228, 14.104], [5.486, 9.287, 21.173], [7.991, 9.19, 18.857], [7.387, 5.488, 15.22], [0.236, 2.289, 21.169], [2.31, 0.216, 17.614], [8.072, 4.039, 22.272], [1.35, 0.538, 20.882], [1.562, 2.094, 16.722], [0.238, 5.789, 21.172], [5.25, 2.248, 19.005], [3.571, 2.569, 13.361], [4.08, 7.544, 20.691], [4.112, 2.288, 22.641], [6.72, 7.556, 14.336], [3.42, 9.004, 14.881], [5.318, 9.61, 19.007], [8.827, 8.456, 13.912], [7.166, 4.204, 12.051], [8.892, 0.175, 15.067], [2.542, 5.007, 15.853], [4.637, 6.717, 15.328], [9.044, 2.346, 14.872], [-0.013, 7.24, 14.74], [7.971, 3.881, 17.266], [7.788, 0.629, 17.203]]}, "run_times": ["melt and quench of 2 cells with the learned potential PET-MAD, 64 runs (156 atoms): 2,173 to 4,870 s each on 4 vCPUs (AMD EPYC, Intel Xeon).", "r²SCAN relaxation, 128 runs (156 atoms): 116 to 802 s each on 16 vCPUs (AMD EPYC, Intel Xeon).", "HSE06 single point, 4 runs (156 atoms): 356 to 681 s each on 16 vCPUs (AMD EPYC, Intel Xeon)."]}